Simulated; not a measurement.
{"formula": "Ca2Mo3O8", "space_group": "P6_3mc", "property": "band gap", "method": {"name": "HSE06, without phonons or spin–orbit coupling", "program": "dft", "known_error": "In our one test on a magnet of a 4d or 5d metal HSE06's gap was about 2 eV wider than the measured one, and in 44 magnetic insulators of 3d metals it missed by 0.7 eV on average."}, "notes": ["Those differ slightly, which adds to the error of any difference between the runs, and can by itself fail a check.", "Whether the gap is direct is judged in the zone of the magnetic cell, which is twice as large as the crystal's primitive cell and folds its bands.", "An atomic sphere holds only a third to three quarters of a 4d or 5d ion's spin.", "The remaining notes are on the crystal's structure and ground state.", "The gap in r²SCAN+U may be too narrow, but a U on Mo or W can also open a gap in a crystal that is really a metal.", "r²SCAN+U can choose the wrong magnetic order, or give one to a crystal that really has none."], "caution": "Some of these results are doubtful; see the notes after them.", "structure": {"cell": {"a": 6.361, "c": 10.209}, "sites": [["Ca", "2b", "1/3", "2/3", 0], ["Ca", "2b", "1/3", "2/3", 0.3851], ["Mo", "6c", 0.1645, 0.8355, 0.6684], ["O", "2a", 0, 0, 0.0657], ["O", "2b", "1/3", "2/3", 0.7774], ["O", "6c", 0.1623, 0.8377, 0.2522], ["O", "6c", 0.4732, 0.5268, 0.5577]], "relaxed_in": "r²SCAN+U (U = 2.7 eV on Mo)", "starting_structure": "a calculated one from the Alexandria database"}, "values": {"band_gap_eV": 1.83, "gap_type": "direct", "least_direct_gap_eV": 1.83, "sizes_of_the_largest_moments_within_atomic_spheres_μB": {"Mo": 1.09, "O": 0.13}}, "ground_state": {"method": "r²SCAN+U", "program": "dft", "energy_above_hull_meV_per_atom": 84, "band_gap_eV": 1.52, "magnetic_order": "antiferromagnetic"}, "notes_on_the_results": {"notes": ["HSE06 can hold up moments and open a false gap in a compound of a 4d or 5d metal that is really a metal, as many ruthenates and molybdates are.", "The remaining notes are on the crystal's structure and ground state.", "Another structure of this formula, one from the Materials Project in space group P-1, lies 36 meV per atom below the crystal.", "In its magnetic order, a distortion strains the crystal by up to 0.5% and shifts atoms by up to 0.03 Å, which is averaged out in the structure that is given.", "A U works against bonds between atoms of Mo or W, and favours moments in their place: in our tests with r²SCAN, it removed the pairs of MoO₂'s measured structure, and took the real La₂Mo₂O₇ from 9 to 67 meV per atom above the hull. Here such atoms have moments and lie near enough to bond, so those moments, the structure and any gap may be false, and the crystal may seem more stable than it is."]}, "run_times": {"this_property": ["HSE06 single point with band energies (52 atoms, 12 k-points, bands at 7 k-points, spin-polarised): 3.2 min on 32 vCPUs (AMD EPYC).", "PBEsol+U single point, 2 runs (52 atoms, 4 k-points, spin-polarised): 26 to 33 s each on 4 vCPUs (AMD EPYC).", "PBEsol+U search for the lowest filling of the orbitals (52 atoms, 4 k-points, spin-polarised, light settings): 1.8 min on 16 vCPUs (AMD EPYC).", "HSE06 single point with band energies (52 atoms, 12 k-points, bands at 7 k-points, spin-polarised): 21 min on 32 vCPUs (AMD EPYC).", "Together these used 13 vCPU-hours."]}}